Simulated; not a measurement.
{"formula": "CaLaMgZn", "space_group": "F-43m", "property": "optical response and colour of a metal", "method": {"name": "r²SCAN", "program": "dft", "known_error": "In our tests on 21 metals, its reflectance near 633 nm missed the measured one by 4 percentage points in the median, but by 19 to 28 in copper, TiN and AuAl₂, and in an earlier test by 38 in VN."}, "notes": ["The spectrum is that of independent particles, without local fields or spin–orbit coupling. The free electrons' damping isn't calculated, but taken as 0.1 eV. The transitions between bands are smeared by 0.1 eV, and their lifetimes, which would smooth peaks and dips, are left out.", "A reflectance is a flat surface's at normal incidence, and the colour is that of its mirror reflection in daylight. They and ε are means over polarisations. The film is free-standing and has that mean ε, and the sunlight is AM1.5G. The sphere is far smaller than the wavelength, and a value for a range is a mean over photon energy.", "r²SCAN misplaces the f levels of La, so the transitions from or to them are unreliable.", "The lowest plasmon is taken as the first energy at which ε₁ rises through zero with an ε₂ under 2, or under 5 if that zero is sharp. The strongest peak of energy loss can lie far higher. Over 8 eV ε₁ often grazes zero, so the plasmon can be many eV wide, and another zero could have counted. Its energy hasn't been tested against measurement."], "structure": {"cell": {"a": 7.669}, "sites": [["Ca", "4a", 0, 0, 0], ["La", "4b", 0.5, 0.5, 0.5], ["Mg", "4c", 0.25, 0.25, 0.25], ["Zn", "4d", 0.75, 0.75, 0.75]], "relaxed_in": "r²SCAN", "starting_structure": "a calculated one from the Alexandria database"}, "values": {"unscreened_plasma_energy_of_free_electrons_eV": 3.9, "lowest_plasmon_eV": 10.79, "interband_onset_eV": null, "reflectance_percent": {"450 nm": 53, "550 nm": 68, "633 nm": 59, "650 nm": 58}, "permittivity_at_633_nm": {"ε1": -4.6, "ε2": 20}, "interband_ε2": {"0.5 eV": 50, "0.75 eV": 32, "1 eV": 23, "1.25 eV": 18, "1.5 eV": 17, "2 eV": 20, "3 eV": 6.1, "5 eV": 4.6}, "plasmonic_quality_−ε1/ε2_at_633_nm": 0.23, "colour_CIELAB": {"L*": 85, "a*": -12, "b*": 10, "C*": 16}, "sunlight_absorbed_by_an_opaque_piece_percent": 40, "daylight_through_a_10_nm_film_percent": 27, "absorption_of_a_small_sphere_in_water_um2_per_um3": {"400 to 700 nm": 28, "700 to 1350 nm": 7.1}, "mean_interband_ε2_from_800_to_2500_nm": 26}, "ground_state": {"method": "r²SCAN", "program": "dft", "energy_above_hull_meV_per_atom": 45, "magnetic_order": "none"}, "notes_on_the_results": {"notes": ["The mean ε₁ first rises through zero at 1.45 eV, but with an ε₂ of 17 that is too damped to count as a plasmon. The lowest zero that is sharp, or has little loss, is the plasmon at 10.79 eV.", "Up to 8 eV, the mean ε₂ of the transitions between bands has local peaks of 22 at 1.8 eV and 9.4 at 4.0 eV. It is already over 1 at 0.3 eV, the lowest energy that is looked at, so no onset is given. A clear window, in which it stays under 1 just above the plasmon, is looked for only where the plasmon lies under 5 eV.", "Between 0.5 and 5 eV, a small sphere of it in water absorbs with its most prominent peak at 3.68 eV, where its cross-section for each volume is 56 μm² per μm³ and ε is −1.1 + 6.1i. By 5 eV that cross-section has risen further, to 109. The sphere's plasmon needs ε₁ near −3.5 and a small ε₂."]}, "run_times": {"this_property": ["r²SCAN single point with independent-particle optics (4 atoms, 8×8×8 k-mesh, 71 bands, k·p interpolation between the k-points): 41 s on 4 vCPUs (Intel Xeon)."]}}